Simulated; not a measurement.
{"formula": "CaPdPb", "space_group": "P-62m", "property": "surface energy and work function", "of": {"face": "(1 1 -2 1)", "terminations": ["half a plane of Pd, with 2 Pd at 1.38 Å beneath it as cut", "half a plane of Pd, with Pb at 0.12 Å beneath it as cut"]}, "method": {"name": "r²SCAN on a slab", "program": "dft", "known_error": "In our r²SCAN tests, work functions were 0.2 eV too low on average and up to 0.7 (37 faces of 16 crystals), and five elements' mean surface energies within 21% of measurement; compounds' are untested."}, "notes": ["The surface stress is rough: in our test on one face of a metal, it went from 0.8 to 1.9 N/m with the mesh and the thickness.", "The cut leaves half of one plane on each side, and a face that ends in a whole plane can have very different values.", "The slab's two sides differ, so its energy and stress are their means, and any pair of numbers is in the order of the terminations.", "The slab is bare and stoichiometric. A learned potential (PET-OMat) chose its cut and starting positions, from which r²SCAN relaxed it, with its middle held. A reconstruction may have been missed, and no other thickness was tried.", "The values leave out spin–orbit coupling.", "The remaining notes are on the crystal's structure and ground state.", "A real form can lie above another if it is made at high pressure or temperature. DFT can also misrank two forms, as r²SCAN puts rutile above anatase, and hcp Co above bcc."], "caution": "The crystal's structure or ground state is in some doubt; see the notes after the results.", "values": {"mean_surface_energy_J_per_m2": 0.8, "work_function_eV": [3.55, 3.77], "mean_tensile_surface_stress_averaged_over_directions_N_per_m": 0.9, "outer_atoms_move_out_from_slab_middle_A": [{"Pd": -0.33}, {"Pd": -0.26}]}, "structure": {"cell": {"a": 7.925, "c": 3.842}, "sites": [["Ca", "3f", 0.3977, 0, 0], ["Pd", "1a", 0, 0, 0], ["Pd", "2d", "1/3", "2/3", 0.5], ["Pb", "3g", 0.7283, 0, 0.5]], "relaxed_in": "r²SCAN", "starting_structure": "a measured one from the Crystallography Open Database", "slab": {"atoms": 72, "thickness_A": 11.0, "surface_cell": {"a": 8.81, "b": 17.61, "gamma": 77.6}}}, "ground_state": {"method": "r²SCAN", "program": "dft", "energy_above_hull_meV_per_atom": 6, "magnetic_order": "none"}, "notes_on_the_results": {"notes": ["The cut breaks 11.9 Ca–Pb (3.25 to 3.39 Å), 9.9 Ca–Pd (3.10 to 3.15 Å) and 7.9 Pd–Pb (2.89 to 2.92 Å) bonds per nm², for the two new faces together.", "Another cut of this face gives 0.74 J/m², as the mean of its two sides.", "The remaining notes are on the crystal's structure and ground state.", "The crystal lies 6 meV per atom above another structure of this formula, one from the Materials Project in space group Pnma."]}, "run_times": {"this_property": ["The learned potential PET-OMat, first guess at the structure, which DFT may not use (9 atoms): 7 s on 4 vCPUs (AMD EPYC).", "The learned potential PET-OMat, screening and relaxations of candidate slabs, 3 runs (at most 112 atoms): from 48 s (1 face) to 2.9 min (10 faces) on 16 vCPUs (Intel Xeon), summing to 4.7 min.", "r²SCAN relaxation in a fixed cell, 6 runs (cell with vacuum): from 48 s (18 atoms, 50 k-points, 4 steps) to 15 min (72 atoms, 15 k-points, 7 steps) on 16 vCPUs (Intel Xeon), summing to 23 min.", "r²SCAN single point, 8 runs: from 49 s (18 atoms, 105 k-points, cell with vacuum) to 6.2 min (72 atoms, 28 k-points, cell with vacuum) on 16 vCPUs (Intel Xeon), summing to 18 min.", "r²SCAN single point, 3 runs (9 atoms): from 3.8 min (1,020 k-points) to 6.0 min (1,176 k-points) on 4 vCPUs (Intel Xeon), summing to 14 min.", "Together these used 13 vCPU-hours.", "These runs were for 6 cuts of its faces together."]}}